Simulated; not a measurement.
{"formula": "Tl2Ca4O6(CO3)", "space_group": "Imm2", "property": "Bader charges", "method": {"name": "r²SCAN, with Bader's analysis of the density", "program": "our DFT code", "known_error": "In our tests on over 100 crystals, our DFT code's and VASP's mean charges of an element differed by 0.01 e in the median, and by about 0.3 e at most, in perchlorates, where our DFT code's match a calculation with all the electrons."}, "notes": ["Sites are numbered by element in the order of the structure's list, and are given only where an element's atoms differ by 0.05 e or more.", "A Bader charge is not an oxidation state: in a salt it's usually smaller, and in an alloy it also counts how the atoms share the space.", "Our own script averages the atoms' charges, and gives any maximum of the density on a bond between two like atoms of a non-metal or metalloid to those atoms.", "The values leave out spin–orbit coupling.", "The remaining notes are on the crystal's structure and ground state.", "The gap in r²SCAN is typically 20 to 30% too narrow, by our tests."], "structure": {"cell": {"a": 4.833, "b": 18.202, "c": 4.775}, "sites": [["Tl", "4d", 0, 0.2537, 0], ["Ca", "4d", 0, 0.1087, 0.487], ["Ca", "4d", 0, 0.3919, 0.5034], ["C", "2a", 0, 0, 1.0093], ["O", "2a", 0, 0, 0.7402], ["O", "4c", 0.2285, 0, 0.1462], ["O", "4d", 0, 0.1378, 0.9948], ["O", "4d", 0, 0.2502, 0.4997], ["O", "4d", 0, 0.3712, 0.0025]], "relaxed_in": "r²SCAN", "starting_structure": "a calculated one from the Materials Project"}, "values": {"mean_charges_e": {"Tl": 1.49, "Ca": 1.61, "C": 2.38, "O": -1.31}, "charges_of_unlike_sites_e": {"O1": -1.37, "O2": -1.35, "O3": -1.3, "O4": -1.25, "O5": -1.3}, "mean_basin_volumes_Å3": {"Tl": 15.5, "Ca": 11.9, "C": 2.4, "O": 14.3}}, "ground_state": {"method": "r²SCAN", "program": "our DFT code", "energy_above_hull_meV_per_atom": 6, "magnetic_order": "none"}, "run_times": {"this_property": ["Our DFT code, r²SCAN single point with Bader charges (16 atoms, 240 k-points): 57 s on 4 vCPUs (Intel Xeon)."]}}